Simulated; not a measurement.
{"formula": "Fr3Am(PO4)2", "space_group": "P-3m1", "property": "refractive index and optical absorption", "method": {"name": "r²SCAN by independent particles, moved to HSE06's gap, without excitons, local fields, phonons or spin–orbit coupling", "program": "dft", "known_error": "We have no test on magnets, and in our tests on 54 other crystals with direct gaps over 1.2 eV, it missed the refractive index measured below the gap by 3% on average."}, "notes": ["Spin–orbit coupling, which is left out, splits a partly filled f shell, and may change the gap and this spectrum markedly.", "The onsets share the error of HSE06's gap. We have no test on such magnets, and in our tests on four magnetic dioxides of actinides HSE06 missed the measured gap by 0.3 eV on average.", "The remaining notes are on the crystal's structure and ground state.", "Nearly all the compounds of Am and Fr from which the hull is built are copies of like elements' compounds, so a missing competing phase is likelier than usual.", "A partly filled 5f shell has several states in r²SCAN, and a calculation can end in one that is up to 0.1 eV per atom above the lowest, with another gap and another ranking of the magnetic orders. In our tests against measurement, r²SCAN bound trivalent americium too weakly, by about 0.8 eV for each Am atom, and tetravalent by 0.4. So it can make americium divalent where it really isn't.", "The ground state's moments on americium are the spins alone, without the orbital moments that spin–orbit coupling brings. In trivalent americium, the usual kind, the orbital moment cancels the spin, so americium may really have no moment.", "r²SCAN puts the filled 5f levels of americium too high and the empty ones too low, so the real gap may be much wider than r²SCAN's, as it was by 1.5 to 2 eV in our tests of three dioxides.", "With spin–orbit coupling a gap in r²SCAN is usually too narrow, so it needn't be nearer the real one than the gap without.", "r²SCAN can choose the wrong magnetic order, or give one to a crystal that really has none."], "caution": "Some of these results are doubtful; see the notes after them.", "structure": {"cell": {"a": 5.966, "c": 8.664}, "sites": [["Fr", "1a", 0, 0, 0], ["Fr", "2d", "1/3", "2/3", 0.2344], ["Am", "1b", 0, 0, 0.5], ["P", "2d", "1/3", "2/3", 0.708], ["O", "2d", "1/3", "2/3", 0.884], ["O", "6i", 0.1916, 0.8084, 0.6475]], "relaxed_in": "r²SCAN", "starting_structure": "a guess, made by putting other elements into another crystal's structure, with its cell estimated from like compounds, by learned potentials and a fit to DFT's volumes"}, "values": {"refractive_index_at_long_wavelengths": 1.68, "electronic_permittivity": 2.82, "refractive_index_at_589_nm": 1.69, "refractive_index_at_589_nm_by_polarisation": {"across c": 1.7, "along c": 1.68}, "birefringence_at_long_wavelengths": 0.024, "birefringence_at_589_nm": 0.025, "abbe_number": 68, "onset_of_direct_absorption_at_1_per_μm_eV": 5.2, "onset_above_band_gap_eV": 1.66, "onset_of_direct_absorption_at_10_per_μm_eV": 5.29, "direct_absorption_at_589_nm_per_μm": 0, "efficiency_of_an_ideal_solar_cell_0.5_μm_thick_by_direct_absorption_percent": 0.0}, "ground_state": {"method": "r²SCAN", "program": "dft", "energy_above_hull_meV_per_atom": 0, "magnetic_order": "antiferromagnetic", "kind_of_order_is_decided_in_this_method": false}, "notes_on_the_results": {"notes": ["Every transition is moved up by 2.70 eV, which makes the least direct gap 3.54 eV, as in HSE06. That is also its band gap.", "The transition across r²SCAN's least direct gap is forbidden or nearly so: its Kane energy 2|p|²/m is under 0.01 eV. No transition at that point up to 3.0 eV higher has a mean Kane energy of 1 eV.", "Direct absorption that is under 1 per μm, but can still matter in a thick piece, begins at the least direct gap of 3.54 eV.", "Some polarisation reaches 1 per μm at 5.19 eV, and at 5.40 eV all of them do, a spread of 0.21 eV. By axis, it is first reached at 5.19 eV across c and 5.40 eV along c.", "Up to 11 eV, the mean ε₂, smoothed by 0.1 eV, has peaks of 0.54 at 5.3 eV, 0.87 at 7.7 eV and 0.69 at 8.6 eV.", "The shift exceeds the gap that it corrects, so the strength of the absorption near the edge is uncertain. Where that absorption is strong, the index is uncertain too, even at long wavelengths. In a magnet one shift for all transitions is crude, and those within an ion's own shell, which colour many such crystals, are missing. With Am, spin–orbit coupling could lower the edge by anything from almost nothing to about 1.2 eV, and no value from this spectrum is corrected for that. If p, d or f levels of Am form a band edge, spin–orbit coupling mixes them, which can brighten a weak or forbidden transition, though not one that parity forbids, and can shrink the spread between polarisations. r²SCAN misplaces the f levels of Am, so the transitions from or to them are unreliable.", "The remaining notes are on the crystal's structure and ground state.", "The magnetic order is undecided, since the lowest states are too close to rank with confidence.", "The gap depends on the order: in r²SCAN and on the same k-points, another state, with a net moment of 6.0 μB per formula unit, has a gap that is 0.08 eV narrower.", "The ground state's band edges weren't searched for again with spin–orbit coupling, so its gap with that may be too wide."]}, "run_times": {"this_property": ["HSE06 single point with band energies, 2 runs (28 atoms, 9 k-points, bands at 3 k-points, spin-polarised): 11 min each on 32 vCPUs (Intel Xeon).", "PBEsol+U single point, 2 runs (28 atoms, 9 k-points, spin-polarised): 16 to 22 s each on 4 vCPUs (Intel Xeon).", "PBEsol+U search for the lowest filling of the orbitals (28 atoms, 9 k-points, spin-polarised, light settings): 76 s on 4 vCPUs (Intel Xeon).", "r²SCAN single point with independent-particle optics, 2 runs (28 atoms, 144 k-points, spin-polarised): 3.0 min (1 k-point for the optics, 63 empty bands) and 1.7 h (128 empty bands, k·p interpolation between the k-points) on 16 vCPUs (Intel Xeon).", "Together these used 41 vCPU-hours."]}}